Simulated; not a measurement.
{"formula": "AuH3SBr3", "space_group": "Pc", "property": "relaxed structure and formation energy", "method": {"name": "r²SCAN+rVV10", "program": "dft", "known_error": "On molecular and organic crystals with hydrogen in our tests, none with a Hubbard U, it put 14 formation energies 0.1 eV per atom below their measured enthalpies, and made volumes 5% too small, on average. Its competing phases and elements may have used any of our builds. Put on one zero, their energies agreed within 0.13 meV per atom in nine of ten, but about one magnetic run in fifty ended in another state."}, "notes": ["The values with spin–orbit coupling rest on a further run, with no atom moved. All the others leave it out.", "The hull is built from a list of measured and predicted phases of these elements, in the same method. Most of those were relaxed by a learned potential and then loosely by DFT, which in a few left the potential's cell as it was.", "In our tests the cohesive energies of 22 transition metals missed by 0.4 eV per atom on average, and a compound carries its elements' errors in proportion.", "The states at the Fermi level are averaged over about 0.1 eV.", "The formation energy leaves out zero-point energy, which matters with so much hydrogen.", "A label such as H1 counts that element's sites, in the structure's order.", "Our list of phases has no other structure of this formula, so none was compared."], "caution": "Some of these results are doubtful; see the notes after them.", "structure": {"cell": {"a": 5.255, "b": 7.707, "c": 8.046, "beta": 94.18}, "sites": [["Au", "2a", 0, 0.2499, 0], ["H", "2a", 0.3132, 0.1522, 0.4209], ["H", "2a", 0.3256, 0.3573, 0.5784], ["H", "2a", 0.5833, 0.162, 0.6117], ["S", "2a", 0.4967, 0.2681, 0.4844], ["Br", "2a", 0.0251, 0.492, 0.2016], ["Br", "2a", 0.4998, 0.2448, 0.9981], ["Br", "2a", 0.9736, -0.0076, 0.2989]], "relaxed_in": "r²SCAN+rVV10", "before_relaxation": {"source": "a calculated one from the Alexandria database", "space_group": "Pc", "cell": {"a": 5.4, "b": 8.27, "c": 8.353, "beta": 93.5}, "sites": [["Au", "2a", 0, 0.2395, 0], ["H", "2a", 0.2728, 0.1523, 0.4644], ["H", "2a", 0.2748, 0.3746, 0.5767], ["H", "2a", 0.473, 0.1943, 0.6777], ["S", "2a", 0.453, 0.2613, 0.5268], ["Br", "2a", 0.0119, 0.4746, 0.1863], ["Br", "2a", 0.4989, 0.2378, 0.9864], ["Br", "2a", 0.9853, 0.0012, 0.3226]]}}, "values": {"formation_energy_eV_per_atom": -0.233, "energy_above_hull_meV_per_atom": 0, "cohesive_energy_eV_per_atom": 2.53, "band_gap_eV": 0.0, "states_at_fermi_level_per_eV_per_atom": 0.06, "unenhanced_sommerfeld_coefficient_mJ_per_K2_per_mol_of_atoms": 0.15, "density_g_per_cm3": 4.82, "volume_Å3_per_atom": 20.31, "magnetic_order": "none", "formation_energy_with_spin_orbit_eV_per_atom": -0.229, "band_gap_with_spin_orbit_eV": 0.0, "states_at_fermi_level_with_spin_orbit_per_eV_per_atom": 0.06, "dimensions_of_bonding": 1, "is_polar": true, "nearest_neighbours_Å": {"H–S": 1.36, "H–Br": 2.25, "Au–Br": 2.47}, "neighbours": {"Au": "6 Br (2 at 2.47, 2 at 2.63 and 2 at 3.13 Å)", "H1": "1 S at 1.38 Å, facing 1 Br at 2.33 Å (S–H···Br 172°)", "H2": "1 S at 1.40 Å, facing 1 Br at 2.25 Å (S–H···Br 173°)", "H3": "1 S at 1.36 Å, facing 1 Br at 2.73 Å (S–H···Br 151°)", "S": "3 H (1 at 1.36, 1 at 1.38 and 1 at 1.40 Å)", "Br1 and Br3": "1 H at 2.25 to 2.33 Å (bonded to another atom) and 2 Au (1 at 2.47 and 1 at 3.13 Å) (Au–Br–Au 169°)", "Br2": "2 Au at 2.63 Å (178° apart)"}, "lowest_mixture_of_other_formulas": [{"formula": "HBr", "space_group": "Cmc2_1", "share_of_atoms": 0.75, "formation_energy_eV_per_atom": -0.264, "structure_is_from": "the Materials Project"}, {"formula": "AuS", "space_group": "C2/m", "share_of_atoms": 0.25, "formation_energy_eV_per_atom": -0.089, "structure_is_from": "our own calculations"}], "energy_above_that_mixture_meV_per_atom": -13}, "notes_on_the_results": {"notes": ["DFT reaches this structure both by itself and after a learned potential has taken the relaxation's first steps. No distortion of lower symmetry was looked for, except any that an order of spins or orbitals brings, so the crystal may be unstable against one.", "The crystal's relaxation moved far from the starting structure.", "Through its 6 Br, Au shares corners with 6 Au (Au–Br–Au 169 to 178°). That count leaves out S.", "The strongest bonds, judged by their lengths, form chains and separate H₃S groups, and the shortest contact between those is H–Br at 2.25 Å. Between atoms other than H it is Au–Br at 3.13 Å.", "The formation energy is relative to fcc Au, H₂ molecules, orthorhombic S₈ and solid Br₂.", "No lower state came from starting with parallel or opposed spins."]}, "run_times": {"relaxation_and_ground_state": ["The learned potential PET-MAD, first guess at the structure, which DFT may not use (16 atoms): 7 s on 4 vCPUs (AMD EPYC).", "r²SCAN+rVV10 single point, 4 runs (16 atoms): from 24 s (60 k-points, light settings) to 48 s (24 k-points, spin-polarised) on 4 vCPUs (Intel Xeon), summing to 2.3 min.", "r²SCAN+rVV10 single point, 8 runs (light settings): from 10 s (16 atoms, 72 k-points) to 39 s (32 atoms, 36 k-points, spin-polarised) on 16 vCPUs (Intel Xeon), summing to 2.6 min.", "r²SCAN+rVV10 relaxation, 5 runs (16 atoms): from 13 s (40 k-points, 8 steps) to 43 s (300 k-points, 5 steps) on 16 vCPUs (Intel Xeon), summing to 2.5 min.", "r²SCAN+rVV10 single point with band energies (16 atoms, 144 k-points, bands at 217 k-points): 30 s on 16 vCPUs (Intel Xeon).", "r²SCAN+rVV10 single point with density of states (16 atoms, 60 k-points, 480-point k-mesh for the density of states): 28 s on 16 vCPUs (Intel Xeon).", "r²SCAN+rVV10+SOC single point with density of states (16 atoms, 60 k-points, 480-point k-mesh for the density of states): 74 s on 16 vCPUs (Intel Xeon).", "Together these used 2.1 vCPU-hours."]}}